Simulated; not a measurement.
{"formula": "CeRuSi", "space_group": "P4/nmm", "property": "plasma frequency and Fermi velocity", "method": {"name": "r²SCAN", "program": "The DFT code and BoltzTraP2 26.3.1", "known_error": "In our tests on 28 metals, its plasma frequencies missed the measured ones by 13% in the median and were mostly too high, most of all in the magnets Fe and FeSn, at 1.7 and 2.6 times the measured."}, "notes": ["BoltzTraP2 interpolated the bands from 168 irreducible k-points. The sums over the Fermi surface are at 300 K, without spin–orbit coupling. The plasma frequency is Drude's, unscreened. All electrons are taken to have one mean free path λ, which isn't calculated. Correlations that make electrons heavier are left out.", "These are the figures of the magnetic order that is given, and can change much with that order.", "Where Ce's 4f states lie at the Fermi level, their correlation can make the real velocity and plasma frequency far lower.", "The remaining notes are on the crystal's structure and ground state.", "A real form can lie above another if it is made at high pressure or temperature. DFT can also misrank two forms, as r²SCAN puts rutile above anatase, and hcp Co above bcc.", "r²SCAN leaves the 4f electron of trivalent Ce at the Fermi level, which can make an insulator a metal. A partly filled 4f shell has several states in r²SCAN, and a calculation can end in one that is up to 0.1 eV per atom above the lowest.", "r²SCAN can give a metal moments that are too large, or that the real one lacks, and can choose the wrong order."], "caution": "The crystal's structure or ground state is in some doubt; see the notes after the results.", "structure": {"origin_choice": 2, "cell": {"a": 4.212, "c": 6.9}, "sites": [["Ce", "2c", 0.25, 0.25, 0.3201], ["Ru", "2a", 0.75, 0.25, 0], ["Si", "2c", 0.25, 0.25, 0.8262]], "relaxed_in": "r²SCAN", "starting_structure": "a measured one from the Crystallography Open Database"}, "values": {"plasma_frequency_eV": 2.88, "rms_fermi_velocity_1e5_m_per_s": 2.55, "resistivity_times_mean_free_path_1e-16_ohm_m2": 16.6, "lowest_plasma_frequency_eV": 2.83, "highest_plasma_frequency_eV": 2.97, "resistivity_times_mean_free_path_along_best_axis_1e-16_ohm_m2": 16.3, "resistivity_times_mean_free_path_along_worst_axis_1e-16_ohm_m2": 16.7, "spin_polarisation_of_current_percent": -28}, "ground_state": {"method": "r²SCAN", "program": "dft", "energy_above_hull_meV_per_atom": 9, "magnetic_order": "ferromagnetic", "kind_of_order_is_decided_in_this_method": false}, "notes_on_the_results": {"notes": ["The plasma frequency is 2.83 eV in the ab plane and 2.97 along c, with a root mean square of 2.88.", "The resistivity times λ is 16.7 × 10⁻¹⁶ Ω m² in the ab plane and 16.3 along c, with a harmonic mean of 16.6.", "The mean plasma frequency is 1.72 eV for the majority spin and 2.31 eV for the minority spin, which add in squares. In these sums the two spins have 0.62 and 0.37 states per eV and atom, with root-mean-square velocities of 1.93 and 3.33 × 10⁵ m/s. With one relaxation time, the current's spin polarisation is 28%, in favour of the minority spin.", "The remaining notes are on the crystal's structure and ground state.", "The crystal lies 9 meV per atom above another structure of this formula, one built by analogy with a form of TbRuSi, in space group Pnma.", "The magnetic order is undecided, since the lowest states are too close to rank with confidence."]}, "run_times": {"this_property": ["r²SCAN single point with band energies, 3 runs (6 atoms, 864 k-points, spin-polarised): from 30 s (bands at 72 k-points) to 42 s (bands at 320 k-points) on 16 vCPUs (AMD EPYC), summing to 1.9 min.", "BoltzTraP2, band interpolation and Boltzmann transport, 2 runs (6 atoms, 12 bands): 6 s (72 irreducible k-points) and 6 s (168 irreducible k-points) on 4 vCPUs (AMD EPYC).", "Together these used 31 vCPU-minutes."]}}